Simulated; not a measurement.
{"formula": "Cu(H2PO2)2", "space_group": "P2_1/c", "property": "orbital make-up of the electronic states", "method": {"name": "r²SCAN+rVV10, with Löwdin's projections of the states", "program": "our DFT code", "known_error": "In our tests on 61 crystals, our DFT code and VASP agreed within 0.05 eV on a centre and 1 point on a share nine times in ten, but another choice of orbitals often changes a share by 10 to 60% of itself, and typically moves a centre by 0.1 eV, or by 0.3 for an early metal's d and 0.7 for a metal's p."}, "notes": ["Our DFT code projects the states on free atoms' orbitals, made orthogonal by Löwdin's method, and our own script averages over energy, so counts and shares are approximate.", "A shell's centre is the mean energy of the middle 80% of its filled states, over all its element's atoms, and its marks are the means around their 10% and 90% points. Its count includes its share of the bonds, so a formally empty shell has one too.", "What a shell has below the lowest energy that is counted, as in the 2s bands of N, O and F, is left out, so its count can be short.", "Energies are from the valence-band top, and states are counted down to −12 eV. A shell may have gaps between its marks, so its centre is a mean and needn't be a level. Weight in a distant band can pull a mark far out, and the centre too.", "The shares of the highest filled and the lowest empty state are means over any states that are degenerate with them. Those within 0.3 eV can differ, since a flatter band nearby can outweigh that state.", "The rest of the states lies in shells that aren't named, such as most elements' outer s, or in no orbital, as between the atoms. Most metals' empty p shells aren't projected on, so their neighbours' counts and shares take in part of that weight.", "The remaining notes are on the crystal's structure and ground state.", "r²SCAN binds monovalent Cu in oxides too weakly against divalent Cu and the metal, by about 0.1 eV for each Cu atom in our test against measurement. So it makes Cu₂O unstable against CuO and Cu, though the real one is stable.", "Without a U, the gap in r²SCAN+rVV10 of a compound with moments on an open d shell can be several times too narrow.", "r²SCAN+rVV10 can choose the wrong magnetic order, or give one to a crystal that really has none."], "caution": "The crystal's structure or ground state is in some doubt; see the notes after the results.", "values": {"filled_shells": {"Cu 3d": {"electrons_per_atom": 9.2, "centre_eV": -1.67, "lower_mark_eV": -4.3, "upper_mark_eV": -0.3}, "H 1s": {"electrons_per_atom": 1.0, "centre_eV": -4.91, "lower_mark_eV": -9.8, "upper_mark_eV": -1.2}, "P 3p": {"electrons_per_atom": 1.9, "centre_eV": -5.76, "lower_mark_eV": -8.3, "upper_mark_eV": -3.4}, "O 2p": {"electrons_per_atom": 5.0, "centre_eV": -3.47, "lower_mark_eV": -6.7, "upper_mark_eV": -1.0}}, "shares_within_0.3_eV_of_the_valence_band_top_percent": {"Cu 3d": 55, "O 2p": 34, "H 1s": 5, "P 3p": 1, "the rest": 5}, "shares_within_0.3_eV_of_the_conduction_band_bottom_percent": {"Cu 3d": 66, "O 2p": 22, "H 1s": 3, "P 3p": 2, "the rest": 7}, "shares_of_the_highest_filled_state_percent": {"Cu 3d": 69, "O 2p": 25, "H 1s": 1, "the rest": 5}, "shares_of_the_lowest_empty_state_percent": {"Cu 3d": 67, "O 2p": 19, "P 3p": 4, "H 1s": 3, "the rest": 8}, "other_spins_edge_below_the_valence_band_top_eV": 0.03, "other_spins_edge_above_the_conduction_band_bottom_eV": 3.43, "top_and_bottom_have_opposite_spins": false}, "structure": {"cell": {"a": 7.049, "b": 5.26, "c": 6.147, "beta": 98.06}, "sites": [["Cu", "2a", 0, 0, 0], ["H", "4e", 0.3037, 0.083, 0.4605], ["H", "4e", 0.4357, 0.5196, 0.2988], ["P", "4e", 0.2655, 0.5442, 0.1506], ["O", "4e", 0.1023, 0.1024, 0.7317], ["O", "4e", 0.238, 0.6736, 0.6033]], "relaxed_in": "r²SCAN+rVV10", "starting_structure": "a measured one from the Crystallography Open Database"}, "ground_state": {"method": "r²SCAN+rVV10", "program": "our DFT code", "energy_above_hull_meV_per_atom": 176, "magnetic_order": "ferromagnetic", "kind_of_order_is_decided_in_this_method": false}, "notes_on_the_results": {"notes": ["The remaining notes are on the crystal's structure and ground state.", "The magnetic order is undecided, since the lowest states are too close to rank with confidence."]}, "run_times": {"this_property": ["Our DFT code, r²SCAN+rVV10 single point with density of states (22 atoms, 80 k-points, 792-point k-mesh for the density of states, spin-polarised): 50 s on 16 vCPUs (AMD EPYC)."]}}